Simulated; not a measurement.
{"formula": "Rb2PmPuO6", "space_group": "Fm-3m", "property": "effective masses", "method": {"name": "r²SCAN without spin–orbit coupling or phonons, as the bare bands' conductivity masses, averaged over each edge's carriers at 300 K", "program": "Our DFT code and BoltzTraP2 26.3.1"}, "notes": ["The distance to the next band is the least at one k-point, among the states within 0.1 eV of the edge.", "The masses are averaged over magnetic domains.", "Real 4f levels, which are left out, can lie within the gap, and then take the place of a band edge.", "The moments are held in their order, which a real crystal may have lost at 300 K. Another order, even of nearly the same energy, can halve or double a heavy mass.", "In reality an actinide's 5f bands are much changed by spin–orbit coupling and by correlation, which are left out, so the figures for any edge that is made of them are only a rough guide.", "The remaining notes are on the crystal's structure and ground state.", "Pm is calculated as trivalent, with its 4f electrons held in the core, so their moment and levels are left out. Its PAW file is pslibrary's, regenerated with an added f projector that was set by agreement with VASP.", "A partly filled 5f shell has several states in r²SCAN, and a calculation can end in one that is up to 0.1 eV per atom above the lowest, with another gap and another ranking of the magnetic orders.", "r²SCAN puts the filled 5f levels of plutonium too high and the empty ones too low, so the real gap may be much wider than r²SCAN's, as it was by 1.5 to 2 eV in our tests of three dioxides.", "With spin–orbit coupling a gap in r²SCAN is usually too narrow, so it needn't be nearer the real one than the gap without.", "The ground state's values with spin–orbit coupling are our DFT code's without it, plus the changes that VASP finds in r²SCAN, since our DFT code can't add it with our PAW files that hold 4f electrons in the core.", "r²SCAN can choose the wrong magnetic order, or give one to a crystal that really has none."], "caution": "Some of these results are doubtful; see the notes after them.", "values": {"electron_mass_mₑ": 11, "electron_density_of_states_mass_mₑ": 18, "effective_density_of_conduction_states_at_300_K_per_cm3": 1.9e+21, "distance_to_the_next_conduction_band_of_its_spin_eV": 0.0, "hole_mass_mₑ": 4.6, "hole_density_of_states_mass_mₑ": 28, "effective_density_of_valence_states_at_300_K_per_cm3": 3.6e+21, "distance_to_the_next_valence_band_of_its_spin_eV": 0.0}, "structure": {"cell": {"a": 8.706}, "sites": [["Rb", "8c", 0.25, 0.25, 0.25], ["Pm", "4a", 0, 0, 0], ["Pu", "4b", 0.5, 0.5, 0.5], ["O", "24e", 0.2693, 0, 0]], "relaxed_in": "r²SCAN", "starting_structure": "a calculated one from the Alexandria database"}, "ground_state": {"method": "r²SCAN", "program": "our DFT code", "energy_above_hull_meV_per_atom": 0, "magnetic_order_without_4f_moments": "antiferromagnetic"}, "notes_on_the_results": {"notes": ["Two bands of one spin meet at the conduction bottom, to within 5 meV.", "The magnetic cell is twice as large as the crystal's primitive cell. That folds the bands, so the next band can be the same one, brought from another wavevector.", "The remaining notes are on the crystal's structure and ground state.", "The ground state's moments on plutonium are the spins alone, without the orbital moments that spin–orbit coupling brings. The real moments on plutonium, and their order, may be quite different, or they may vanish.", "The ground state's band edges weren't searched for again with spin–orbit coupling, so its gap with that may be too wide."], "on_the_method": {"known_error": "We have no test on magnets or on bands as narrow as its electrons' and holes', whose masses depend strongly on the functional, and whose real carriers often hop as small polarons."}}, "run_times": {"this_property": ["Our DFT code, r²SCAN single point with band energies, 7 runs (20 atoms, 108 k-points, spin-polarised): from 27 s (bands at 1 k-point) to 2.2 min (bands at 320 k-points) on 16 vCPUs (Intel Xeon), summing to 8.0 min.", "BoltzTraP2, band interpolation and Boltzmann transport (20 atoms, 38 bands, 439 irreducible k-points): 34 s on 4 vCPUs (AMD EPYC).", "Together these used 2.2 vCPU-hours."]}}